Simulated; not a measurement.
{"formula": "SrCa2Cu2Si2", "space_group": "R-3m", "property": "relaxed structure and formation energy", "method": {"name": "r²SCAN", "program": "dft", "known_error": "On alloys and other crystals with few anions or none in our tests, it missed measured formation enthalpies by 0.05 eV per atom and volumes by 1.5% on average. Its competing phases and elements may have used any of our builds. Put on one zero, their energies agreed within 0.13 meV per atom in nine of ten, but about one magnetic run in fifty ended in another state."}, "notes": ["A learned potential took the relaxation's first steps, and DFT finished it. No distortion of lower symmetry was looked for, except any that an order of spins or orbitals brings, so the crystal may be unstable against one.", "The hull is built from a list of measured and predicted phases of these elements, in the same method. Most of those were relaxed by a learned potential and then loosely by DFT, which in a few left the potential's cell as it was.", "In our tests the cohesive energies of 22 transition metals missed by 0.4 eV per atom on average, and a compound carries its elements' errors in proportion.", "The states at the Fermi level are averaged over about 0.1 eV.", "The formation energy is relative to fcc Sr (ferromagnetic in r²SCAN, unlike the real metal; the moments lower that metal by about 8 meV per Sr atom), fcc Ca, fcc Cu and diamond Si.", "Our list of phases has no other structure of this formula, so none was compared."], "caution": "Some of these results are doubtful; see the notes after them.", "structure": {"cell": {"a": 4.312, "c": 30.235}, "sites": [["Sr", "3a", 0, 0, 0], ["Ca", "6c", 0, 0, 0.1242], ["Cu", "6c", 0, 0, 0.4058], ["Si", "6c", 0, 0, 0.2593]], "relaxed_in": "r²SCAN", "before_relaxation": {"source": "a calculated one from the Alexandria database", "space_group": "R-3m", "cell": {"a": 4.346, "c": 30.026}, "sites": [["Sr", "3a", 0, 0, 0], ["Ca", "6c", 0, 0, 0.1247], ["Cu", "6c", 0, 0, 0.4062], ["Si", "6c", 0, 0, 0.2587]]}}, "values": {"formation_energy_eV_per_atom": -0.386, "energy_above_hull_meV_per_atom": 45, "cohesive_energy_eV_per_atom": 3.68, "band_gap_eV": 0.0, "states_at_fermi_level_per_eV_per_atom": 0.32, "unenhanced_sommerfeld_coefficient_mJ_per_K2_per_mol_of_atoms": 0.75, "density_g_per_cm3": 3.59, "volume_Å3_per_atom": 23.19, "magnetic_order": "ferromagnetic", "kind_of_order_is_decided_in_this_method": false, "net_moment_μB_per_formula_unit": 0.34, "dimensions_of_bonding": 3, "is_polar": false, "nearest_neighbours_Å": {"Cu–Si": 2.49, "Ca–Si": 2.91, "Sr–Cu": 3.32}, "neighbours": {"Sr": "6 Cu at 3.32 Å and 6 Si at 3.35 Å", "Ca": "3 Si at 2.91 Å, 3 Cu at 2.94 Å and 3 Ca at 3.58 Å", "Cu": "3 Si at 2.49 Å, 3 Ca at 2.94 Å and 3 Sr at 3.32 Å", "Si": "3 Cu at 2.49 Å, 3 Ca at 2.91 Å and 3 Sr at 3.35 Å"}, "shortest_distances_of_other_pairs_Å": {"Sr–Ca": 3.75}, "lowest_mixture_of_other_formulas": [{"formula": "CaCu2Si", "space_group": "P6_3/mmc", "share_of_atoms": 0.571, "formation_energy_eV_per_atom": -0.344, "structure_is_from": "Alexandria"}, {"formula": "SrCaSi", "space_group": "Pnma", "share_of_atoms": 0.429, "formation_energy_eV_per_atom": -0.547, "structure_is_from": "the Materials Project"}], "energy_above_that_mixture_meV_per_atom": 45}, "notes_on_the_results": {"notes": ["The magnetic order is undecided, since no order with opposed spins was tried. DFT often gives a metal weak moments that the real one lacks, so this one's may not be real."]}, "run_times": {"relaxation_and_ground_state": ["The learned potential PET-MAD, first guess at the structure, which DFT may not use (7 atoms): 13 s on 4 vCPUs (AMD EPYC).", "r²SCAN single point, 5 runs (7 atoms): from 7 s (242 k-points, light settings) to 13 s (722 k-points) on 4 vCPUs (AMD EPYC), summing to 51 s.", "r²SCAN single point (7 atoms, 675 k-points, spin-polarised): 12 s on 16 vCPUs (AMD EPYC).", "r²SCAN relaxation, 2 runs (7 atoms, 338 k-points, 7 steps): 12 s and 14 s (spin-polarised) on 16 vCPUs (AMD EPYC).", "r²SCAN single point with band energies (7 atoms, 675 k-points, bands at 156 k-points, spin-polarised): 17 s on 16 vCPUs (AMD EPYC).", "Together these used 19 vCPU-minutes."]}}